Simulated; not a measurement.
{"formula": "GdNHBr", "space_group": "P6_3mc", "property": "band gap", "method": {"name": "HSE06, without phonons or spin–orbit coupling", "program": "dft", "known_error": "In our tests on ten ionic halides to which it gave 4 to 6 eV, HSE06 was 1.1 to 2.6 eV narrower than the measured band gap."}, "notes": ["Whether the gap is direct is judged in the zone of the magnetic cell, which is 4 times as large as the crystal's primitive cell and folds its bands.", "HSE06 with spin–orbit coupling isn't set up here for magnets.", "The remaining notes are on the crystal's structure and ground state.", "r²SCAN+rVV10 can choose the wrong magnetic order, or give one to a crystal that really has none."], "caution": "The crystal's structure or ground state is in some doubt; see the notes after the results.", "values": {"band_gap_eV": 5.18, "gap_type": "direct", "least_direct_gap_eV": 5.18, "band_gap_with_spin_orbit_eV": null}, "structure": {"cell": {"a": 3.877, "c": 10.739}, "sites": [["Gd", "2b", "1/3", "2/3", 0], ["N", "2a", 0, 0, 0.0547], ["H", "2a", 0, 0, 0.1503], ["Br", "2b", "1/3", "2/3", 0.3064]], "relaxed_in": "r²SCAN+rVV10", "starting_structure": "a calculated one, made by putting other elements into a structure from the Materials Project or the Crystallography Open Database and relaxing it with the learned potential PET-OMat"}, "ground_state": {"method": "r²SCAN+rVV10", "program": "dft", "energy_above_hull_meV_per_atom": 0, "band_gap_eV": 3.79, "magnetic_order": "antiferromagnetic"}, "notes_on_the_results": {"notes": ["The remaining notes are on the crystal's structure and ground state.", "The crystal's strongest bonds, judged by their lengths, formed layers before its relaxation, and now form a three-dimensional network."]}, "run_times": {"this_property": ["HSE06 single point with band energies (32 atoms, 12 k-points, bands at 7 k-points, spin-polarised): 1.8 min on 16 vCPUs (AMD EPYC)."]}}